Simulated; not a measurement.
{"material": "amorphous Al₆₃Ca₃₇ oxide", "family": "silicate glasses and oxynitrides", "design": {"base": "Al", "second": "Ca", "second_percent": 37, "third": null, "third_percent": 0, "fourth": null, "fourth_percent": 0, "nitrogen": 0}, "nominal_atomic_percent": {"Al": 27.21, "Ca": 15.98, "O": 56.8}, "method": "One cell of this glass, which learned potentials quenched from the melt and DFT then relaxed. One cell's values scatter about the glass's. Springs kept the hot anions from pairing. So fast a quench leaves more disorder than a real glass has, and the composition may really crystallise or unmix. VASP then calculated the cells in r²SCAN+rVV10 at one k-point, without spin. A cell counts as relaxed if no force is over 0.15 eV/Å. A learned potential proposes how the ions follow a strain or a field, and directions in which it slides are pinned. That can leave one cell's modulus a fifth too high. The moduli are Voigt's averages, an upper bound. Neighbours are counted within 1.32 times the cation's usual distance to its three nearest anions, and their means are over the cations. The mean bond length averages each kind of bond's median. The formation energy is from the elements' crystals and molecules, whose runs had their own cutoff and k-meshes, with no correction. The electrons' responses are plain r²SCAN's. The spectrum is of independent electrons on a finer mesh, with the empty bands raised by HSE06's shift. Tauc's line is fitted where α is 30,000 to 200,000 per cm, and no gap is given where it ends well below the cells' lowest transitions. The index is at 633 nm, from ε∞ in a finite field, with that spectrum's dispersion.", "check_against_measurements": {"summary": "Against measurements on dense films and bulk glasses of oxides and oxynitrides, this method's mean error, and its root-mean-square error in a change, were: density 1% low and 5% (45 cases); Young's modulus 18% low and 21% (29 cases); index 1% high and 3% (34 cases); dielectric constant κ 3% low and 37% (76 cases); Tauc gap 13% low and 23% (31 cases, and 1 with no value). Over amorphous materials of all sorts, they were 1% high and 2% for 50 bond lengths, and 1% high and 13% for 53 coordination numbers. No formation energy or thermal conductivity was compared.", "properties": {"density": {"bar": "met", "least_change_taken_as_resolved": "12%"}, "Young's modulus": {"bar": "missed, with an error in a change of 21% (23% among films), against a bar of 11% and 64% for predicting no change", "least_change_taken_as_resolved": "26%"}, "refractive index": {"bar": "missed, with an error in a change of 4.1% among films, against a bar of 3.5% and 19% for predicting no change", "least_change_taken_as_resolved": "7%"}, "dielectric constant κ": {"bar": "missed, with an error in a change of 37% (45% among films), against a bar of 15% and 90% for predicting no change", "least_change_taken_as_resolved": "57%"}, "Tauc gap": {"bar": "missed, with an error in a change of 23%, against a bar of 9% and 39% for predicting no change", "least_change_taken_as_resolved": "26%"}, "mean bond length": {"bar": "missed, with an error in a change of 2.7% among films, against a bar of 2% and 22% for predicting no change", "least_change_taken_as_resolved": "4%"}, "mean coordination number": {"bar": "missed, with an error in a change of 13% (15% among films), against a bar of 10% and 69% for predicting no change", "least_change_taken_as_resolved": "17%"}}}, "atoms_in_the_cell": {"Al": 28, "Ca": 16, "O": 58}, "density_g_per_cm3": 2.882, "youngs_modulus_gpa": 84.958, "mean_coordination": 4.614, "mean_bond_length_angstrom": 2.026, "formation_energy_ev_per_atom": -3.285, "static_dielectric_constant": 8.993, "refractive_index": 1.676, "tauc_gap_ev": 5.438, "bulk_modulus_gpa": 76.951, "shear_modulus_gpa": 32.279, "electronic_dielectric_constant": 2.757, "hse06_gap_between_levels_at_gamma_ev": 4.983, "failures": [], "structure_from_the_learned_potential": {"cubic_cell_side_angstrom": 11.037, "positions_angstrom": {"Al": [[0.405, 1.991, 2.538], [4.867, 8.791, 6.605], [5.197, 8.932, 0.009], [6.398, 7.112, 2.265], [2.344, 8.079, 4.376], [9.575, 4.095, 4.21], [9.943, 4.297, 7.218], [10.21, 2.657, 9.779], [7.836, 0.826, 10.909], [7.642, 5.711, 8.677], [1.664, 9.798, 6.563], [4.473, 9.456, 2.914], [0.49, 7.923, 0.658], [6.572, 2.585, 4.685], [4.14, 3.423, 6.428], [1.96, 1.838, 9.395], [10.628, 0.003, 0.096], [3.049, 2.943, 1.053], [7.866, 8.509, 7.191], [5.429, 0.886, 2.107], [10.049, 5.614, 10.753], [9.514, 6.796, 2.593], [3.07, 8.021, 8.912], [4.48, 5.943, 8.203], [6.438, 10.576, 8.686], [10.273, 9.544, 5.524], [3.781, 0.583, 7.677], [5.386, 4.02, 2.198]], "Ca": [[5.453, 2.994, 9.603], [2.818, 10.626, 0.308], [0.935, 1.8, 6.093], [8.181, 3.959, 1.116], [8.783, 0.989, 6.964], [10.649, 7.567, 8.087], [3.755, 6.287, 0.498], [8.207, 8.275, 10.758], [1.714, 4.669, 9.059], [7.075, 9.848, 4.434], [1.222, 5.26, 2.345], [3.296, 1.317, 4.098], [7.13, 5.52, 5.16], [0.455, 10.005, 2.935], [1.652, 5.016, 5.815], [8.745, 1.126, 3.133]], "O": [[1.468, 3.031, 1.716], [10.547, 3.717, 5.628], [7.783, 10.2, 7.644], [4.515, 7.678, 7.888], [10.59, 0.678, 1.714], [4.859, 10.098, 1.276], [6.412, 9.444, 9.984], [7.383, 1.087, 5.108], [10.422, 7.329, 10.394], [9.374, 8.319, 6.342], [9.686, 2.749, 8.095], [8.057, 7.588, 2.058], [8.361, 5.085, 7.182], [0.906, 8.965, 5.094], [3.191, 6.293, 9.386], [8.012, 7.449, 8.557], [10.1, 3.022, 2.948], [9.407, 10.244, 4.2], [6.044, 3.552, 0.656], [0.17, 5.493, 7.596], [7.102, 0.78, 1.503], [0.725, 9.68, 0.371], [5.689, 3.722, 5.662], [5.576, 2.484, 3.181], [3.706, 4.407, 1.803], [5.944, 5.213, 8.735], [9.396, 5.84, 4.063], [2.757, 9.112, 2.959], [1.11, 1.055, 3.832], [6.491, 8.314, 6.086], [5.704, 7.405, 0.676], [10.988, 10.689, 6.683], [2.97, 3.003, 10.338], [2.984, 0.434, 9.248], [4.503, 2.156, 7.6], [2.652, 0.21, 6.392], [5.032, 10.344, 7.566], [1.663, 6.661, 0.721], [6.725, 1.054, 9.518], [5.098, 10.942, 3.633], [2.806, 3.065, 5.345], [10.799, 7.945, 2.277], [5.632, 8.247, 3.353], [1.746, 8.66, 7.958], [9.015, 10.524, 10.701], [3.571, 4.936, 7.143], [3.589, 8.75, 10.391], [3.444, 8.742, 5.61], [2.011, 6.409, 4.163], [6.236, 5.449, 2.811], [3.785, 1.42, 1.56], [9.948, 5.501, 1.458], [1.485, 2.726, 8.024], [10.912, 4.197, 10.237], [7.924, 3.578, 4.217], [8.894, 2.241, 10.865], [8.394, 5.358, 10.226], [0.382, 1.294, 10.133]]}}, "structure_relaxed_by_dft": {"cubic_cell_side_angstrom": 11.023, "positions_angstrom": {"Al": [[0.408, 1.988, 2.529], [4.857, 8.778, 6.586], [5.194, 8.92, 0.002], [6.394, 7.106, 2.272], [2.334, 8.057, 4.364], [9.558, 4.092, 4.217], [9.918, 4.281, 7.224], [10.188, 2.658, 9.787], [7.824, 0.829, 10.901], [7.628, 5.701, 8.671], [1.683, 9.772, 6.536], [4.468, 9.437, 2.904], [0.501, 7.915, 0.661], [6.56, 2.588, 4.678], [4.137, 3.428, 6.411], [1.955, 1.845, 9.373], [10.617, 0.004, 0.097], [3.047, 2.941, 1.042], [7.859, 8.489, 7.176], [5.418, 0.877, 2.1], [10.041, 5.608, 10.747], [9.51, 6.792, 2.607], [3.061, 8.01, 8.901], [4.469, 5.934, 8.193], [6.439, 10.562, 8.666], [10.263, 9.526, 5.51], [3.786, 0.586, 7.656], [5.371, 4.013, 2.211]], "Ca": [[5.442, 2.986, 9.594], [2.818, 10.621, 0.294], [0.948, 1.794, 6.074], [8.152, 3.967, 1.128], [8.797, 0.988, 6.937], [10.631, 7.556, 8.077], [3.758, 6.268, 0.498], [8.202, 8.264, 10.752], [1.709, 4.672, 9.048], [7.071, 9.849, 4.432], [1.227, 5.241, 2.339], [3.292, 1.303, 4.098], [7.111, 5.529, 5.152], [0.454, 9.996, 2.931], [1.638, 4.997, 5.815], [8.734, 1.144, 3.129]], "O": [[1.464, 3.019, 1.691], [10.51, 3.681, 5.639], [7.782, 10.187, 7.616], [4.5, 7.665, 7.865], [10.567, 0.679, 1.713], [4.863, 10.087, 1.272], [6.411, 9.418, 9.955], [7.374, 1.092, 5.1], [10.413, 7.322, 10.386], [9.365, 8.301, 6.326], [9.647, 2.744, 8.11], [8.053, 7.585, 2.072], [8.337, 5.071, 7.172], [0.901, 8.943, 5.077], [3.188, 6.285, 9.38], [8.011, 7.437, 8.549], [10.108, 3.031, 2.96], [9.394, 10.24, 4.193], [6.019, 3.542, 0.661], [0.156, 5.482, 7.593], [7.092, 0.776, 1.507], [0.732, 9.672, 0.379], [5.681, 3.741, 5.644], [5.557, 2.474, 3.18], [3.694, 4.4, 1.81], [5.932, 5.205, 8.733], [9.378, 5.836, 4.075], [2.752, 9.091, 2.951], [1.115, 1.049, 3.822], [6.481, 8.288, 6.076], [5.7, 7.399, 0.682], [10.986, 10.675, 6.659], [2.972, 3.012, 10.312], [2.99, 0.447, 9.224], [4.511, 2.159, 7.576], [2.657, 0.214, 6.372], [5.033, 10.328, 7.546], [1.665, 6.642, 0.714], [6.706, 1.047, 9.516], [5.089, 10.923, 3.629], [2.808, 3.061, 5.323], [10.799, 7.933, 2.281], [5.623, 8.232, 3.363], [1.736, 8.65, 7.948], [9.004, 10.513, 10.682], [3.55, 4.924, 7.142], [3.585, 8.743, 10.377], [3.413, 8.739, 5.612], [2.01, 6.384, 4.158], [6.225, 5.442, 2.813], [3.778, 1.413, 1.544], [9.933, 5.496, 1.466], [1.476, 2.734, 8.001], [10.906, 4.193, 10.231], [7.907, 3.574, 4.18], [8.875, 2.247, 10.874], [8.385, 5.345, 10.217], [0.384, 1.298, 10.125]]}}, "run_times": ["melt and quench on the learned potential PET-MAD-S 1.6 (with VASP's single points, to correct its pressure), 6 runs (97 to 102 atoms): 5,630 to 8,192 s each on 4 vCPUs (AMD EPYC, Intel Xeon).", "r²SCAN+rVV10 relaxation in VASP, 6 runs (97 to 102 atoms): 185 to 486 s each on 16 vCPUs (AMD EPYC, Intel Xeon).", "r²SCAN response to a field in VASP, 4 runs (97 to 102 atoms): 1,032 to 1,737 s each on 16 vCPUs (AMD EPYC).", "r²SCAN+rVV10 force constants in VASP, 4 runs (97 to 102 atoms): 427 to 1,226 s each on 16 vCPUs (AMD EPYC, Intel Xeon).", "r²SCAN+rVV10 elastic constants in VASP, 6 runs (97 to 102 atoms): 607 to 1,176 s each on 16 vCPUs (AMD EPYC, Intel Xeon).", "HSE06 levels in VASP, 4 runs (97 to 102 atoms): 119 to 206 s each on 16 vCPUs (AMD EPYC, Intel Xeon).", "r²SCAN optical spectrum in VASP, 4 runs (97 to 102 atoms): 523 to 919 s each on 16 vCPUs (AMD EPYC)."]}